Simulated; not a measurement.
{"formula": "Hf3C2", "space_group": "Fddd", "property": "relaxed structure and formation energy", "method": {"name": "r²SCAN", "program": "dft", "known_error": "On alloys and other crystals with few anions or none in our tests, it missed measured formation enthalpies by 0.05 eV per atom and volumes by 1.5% on average. Its competing phases and elements may have used one too. Put on one zero, their energies agreed within 0.13 meV per atom in nine of ten, but about one magnetic run in fifty ended in another state."}, "notes": ["A learned potential took the relaxation's first steps, and DFT finished it. No distortion of lower symmetry was looked for, except any that an order of spins or orbitals brings, so the crystal may be unstable against one.", "The values with spin–orbit coupling rest on a further run, with no atom moved. All the others leave it out.", "The hull is built from a list of measured and predicted phases of these elements, in the same method. Most of those were relaxed by a learned potential and then loosely by DFT, which in a few left the potential's cell as it was.", "In our tests the cohesive energies of 22 transition metals missed by 0.4 eV per atom on average, and a compound carries its elements' errors in proportion.", "The states at the Fermi level are averaged over about 0.1 eV.", "A label such as Hf1 counts that element's sites, in the structure's order.", "The formation energy is relative to hcp Hf and graphite.", "Our list of phases has no other structure of this formula, so none was compared."], "structure": {"origin_choice": 2, "cell": {"a": 6.529, "b": 9.309, "c": 19.644}, "sites": [["Hf", "16e", 0.3658, 0.125, 0.125], ["Hf", "32h", 0.119, 0.3659, 0.2054], ["C", "16g", 0.125, 0.125, 0.0421], ["C", "16g", 0.125, 0.125, 0.375]], "relaxed_in": "r²SCAN", "before_relaxation": {"source": "a calculated one from the Alexandria database", "space_group": "Fddd", "origin_choice": 2, "cell": {"a": 6.55, "b": 9.324, "c": 19.69}, "sites": [["Hf", "16e", 0.3657, 0.125, 0.125], ["Hf", "32h", 0.1188, 0.3661, 0.2054], ["C", "16g", 0.125, 0.125, 0.0422], ["C", "16g", 0.125, 0.125, 0.3751]]}}, "values": {"formation_energy_eV_per_atom": -0.929, "energy_above_hull_meV_per_atom": 0, "cohesive_energy_eV_per_atom": 7.79, "band_gap_eV": 0.0, "states_at_fermi_level_per_eV_per_atom": 0.27, "unenhanced_sommerfeld_coefficient_mJ_per_K2_per_mol_of_atoms": 0.65, "density_g_per_cm3": 12.45, "volume_Å3_per_atom": 14.92, "magnetic_order": "none", "formation_energy_with_spin_orbit_eV_per_atom": -0.931, "band_gap_with_spin_orbit_eV": 0.0, "states_at_fermi_level_with_spin_orbit_per_eV_per_atom": 0.28, "dimensions_of_bonding": 3, "is_polar": false, "nearest_neighbours_Å": {"Hf–C": 2.24}, "neighbours": {"Hf1": "4 C (2 at 2.26 and 2 at 2.33 Å) and 12 Hf at 3.14 to 3.38 Å", "Hf2": "4 C (2 at 2.24, 1 at 2.30 and 1 at 2.33 Å) and 12 Hf at 3.14 to 3.50 Å", "C1": "6 Hf (2 at 2.24, 2 at 2.26 and 2 at 2.33 Å)", "C2": "6 Hf (2 at 2.24, 2 at 2.30 and 2 at 2.33 Å)"}, "lowest_mixture_of_other_formulas": [{"formula": "Hf6C5", "space_group": "C2/m", "share_of_atoms": 0.55, "formation_energy_eV_per_atom": -1.04, "structure_is_from": "Alexandria"}, {"formula": "Hf2C", "space_group": "Fd-3m", "share_of_atoms": 0.45, "formation_energy_eV_per_atom": -0.766, "structure_is_by_analogy": true}], "energy_above_that_mixture_meV_per_atom": -13}, "notes_on_the_results": {"notes": ["Through its 4 C, each Hf shares edges with 5 Hf, and corners with 10 Hf (Hf–C–Hf 93 to 180°).", "The relaxed crystal is itself among the listed phases, one from Alexandria.", "No lower state came from starting with parallel spins.", "Its electrons could fill whole bands, but these overlap the next by at least 1.01 eV."]}, "run_times": {"relaxation_and_ground_state": ["The learned potential PET-MAD, first guess at the structure, which DFT may not use (20 atoms): 10 s on 4 vCPUs (Intel Xeon).", "r²SCAN single point, 2 runs (20 atoms): 27 s (135 k-points, light settings) and 39 s (32 k-points, spin-polarised) on 4 vCPUs (AMD EPYC).", "r²SCAN single point, 3 runs (20 atoms): from 17 s (135 k-points, spin-polarised, light settings) to 21 s (288 k-points) on 16 vCPUs (AMD EPYC), summing to 58 s.", "r²SCAN relaxation (20 atoms, 135 k-points, 5 steps): 17 s on 16 vCPUs (AMD EPYC).", "r²SCAN single point with band energies (20 atoms, 144 k-points, bands at 138 k-points): 32 s on 16 vCPUs (AMD EPYC).", "r²SCAN single point with density of states (20 atoms, 75 k-points, 600-point k-mesh for the density of states): 23 s on 16 vCPUs (AMD EPYC).", "r²SCAN+SOC single point with density of states (20 atoms, 75 k-points, 600-point k-mesh for the density of states): 1.7 min on 16 vCPUs (AMD EPYC).", "Together these used 67 vCPU-minutes."]}}